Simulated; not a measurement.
{"formula": "Sr6ZrO8", "space_group": "Fm-3m", "property": "point defect", "of": {"defect": "Pm on Sr's site"}, "method": {"name": "r²SCAN supercell at one k-point, searched from several starting structures in PBEsol, corrected for its size, and set against HSE06's band edges, with the 4f electrons of Pm held in the core, as many as Pm³⁺ has", "program": "VASP 6.6.1, with our DFT code for the band edges and the permittivity, and pydefect 0.10.1 for the correction", "known_error": "This sort of defect wasn't checked systematically, but donors' levels deeper than 0.1 eV were 0.4 eV from measured ones on average, and anion vacancies' 0.6 eV; any level at which the 4f shell of Pm gains or loses an electron is missing, and so is any charge that needs one; formation energies were 0.5 eV off for Schottky and Frenkel pairs, nearly all in halides, and a like calculation of neutral oxygen vacancies was 0.8 eV off."}, "notes": ["Charges from +1 to −1 were calculated, in a supercell of 60 atoms whose images lie 10.1 Å apart. There, at one mean-value k-point, away from Γ, VASP relaxed eleven defect structures with PBEsol, and then, with r²SCAN, the best at each charge that the defect held. A relaxation stops, often at its first step in the second functional, once it is predicted to gain under 4 meV more in the first or 8 meV in the second, and that gain is counted. One that runs out of steps may have up to 50 meV left. The size correction (after Kumagai and Oba) uses a static permittivity of 13.7.", "The 4f electrons of Pm are held in the core, so any band edge, level or trapping that they would bring is left out.", "The remaining notes are on the crystal's structure and ground state.", "The gap in r²SCAN is typically 20 to 30% too narrow, by our tests."], "caution": "Some of these results are doubtful; see the notes after them.", "values": {"host_band_gap_eV": 5.3, "stable_charges": [1, 0], "further_charges_may_be_stable": true, "transition_levels": [{"charges": "+1/0", "above_valence_band_eV": null, "below_conduction_band_eV": null}], "formation_energy_with_fermi_level_at_valence_band_top_eV": {"+1": -4.06, "0": null, "-1": 6.19}, "formation_energy_with_fermi_level_in_mid_gap_eV": -1.41, "growth_for_these_energies": {"favours_the_defect": "most", "chemical_potentials_from_elements_at_0_K_eV": {"Pm": -0.26, "Sr": 0.0}, "in_equilibrium_with": ["the phases into which the crystal would decompose, in its place", "elemental Sr", "solid SrO from the Materials Project", "solid Pm₂O₃ from the Materials Project"]}, "unpaired_electrons_outside_4f_shells": {"+1": 0, "0": 1}}, "structure": {"cell": {"a": 10.145}, "sites": [["Sr", "24d", 0, 0.25, 0.25], ["Zr", "4a", 0, 0, 0], ["O", "8c", 0.25, 0.25, 0.25], ["O", "24e", 0.211, 0, 0]], "relaxed_in": "r²SCAN", "starting_structure": "a calculated one from the Alexandria database"}, "ground_state": {"method": "r²SCAN", "program": "our DFT code", "energy_above_hull_meV_per_atom": 19, "magnetic_order": "none"}, "notes_on_the_results": {"notes": ["Aligned by the mean electrostatic potential, HSE06's valence-band top lies 0.74 eV below r²SCAN's, and its conduction-band bottom 0.24 eV above r²SCAN's, whose gap is 4.32 eV with the supercell's settings. Unless it is said below, a deep level stays put while those edges move, so its depth changes by that edge's shift.", "It isn't known whether the defect can turn negative.", "At a charge of +1, it has 6 O at 2.39 to 2.43 Å, where Sr had 6 O at 2.54 to 2.57 Å. At a charge of 0 the defect has the localised electron. 57% of its orbital is on one Pm. The Pm's 6 bonds to O, of 2.39 to 2.43 Å, lengthen by between 0.05 and 0.12 Å.", "These energies put the crystal 19 meV per atom above its competing phases of other formulas, which is within the functional's error, so it is taken as level with them, which narrows the chemical potentials' range or fixes them.", "The following capture's numbers are only for information, and aren't settled, since the energy of one of its two charges isn't. At a charge of 0 the defect can capture a hole from the valence-band top, which frees 4.62 eV. The atoms then move, by 1.3 amu^½ Å in mass-weighted distance, and give 0.77 eV to phonons, so the emission peaks at 3.85 eV. Of that relaxation, 0.41 eV is the correction for the cell's size, mostly for the ions' polarisation beyond it. The motion and its forces are only those within the cell. By the forces that set off that motion, the phonons' mean energy is 53 meV, and so the Huang–Rhys factor is 15. That makes the band 0.48 eV wide at half its height in the cold, and 0.54 eV at 300 K. The two states' parabolas cross 4.8 eV up, which is the classical barrier to capture without light. Any error in HSE06's gap passes into these energies.", "At a charge of 0 the electron is loosely trapped. In our tests such ones came out up to 1.1 eV deeper than in HSE06, so that charge's energy and levels aren't settled.", "These numbers aren't settled, and are only for information. With the Fermi level at the valence-band top, the formation energy came out at 0.56 eV at a charge of 0. A localised carrier's energy is from an orbital of the distorted cell without it, and moves with its band edge from r²SCAN to HSE06. Counted from the valence-band top, the runs put the level (+1/0) at 4.62 eV.", "O₂ is taken as no richer than at 1000 K and 1 bar, and all else is at 0 K. With the Fermi level less than 4.06 eV above the valence-band top its energy is below zero, so it would form until it had pushed the Fermi level back.", "Only the nearest neighbours are listed, so longer bonds may be left out. HSE06 often makes so wide a gap too narrow, by a few tenths of an eV or, in the widest, by over 2 eV, so levels may lie further from one edge or both than is given, and one just inside the true gap may be missed. The edges' error also passes into the formation energies of charged states, and of those with a shallow or localised carrier."]}, "run_times": {"this_property": ["Our DFT code, r²SCAN single point (15 atoms, 4×4×4 k-mesh): 7 s on 4 vCPUs (Intel Xeon 6975P-C).", "Our DFT code, HSE06 single point with band energies (15 atoms, 3×3×3 k-mesh, bands at 1 k-point): 19 s on 16 vCPUs (AMD EPYC).", "Our DFT code, r²SCAN single point with band energies (15 atoms, 4×4×4 k-mesh, bands at 4 k-points): 6 s on 4 vCPUs (Intel Xeon).", "Our DFT code, r²SCAN DFPT Γ-point phonons, permittivity and Born charges with their ground state (15 atoms, 4×4×4 k-mesh, further k-points of its own for the field's response): 73 s on 4 vCPUs (AMD EPYC 9R45).", "pydefect, finite-size charge corrections, 17 runs: 2 to 3 s each on 4 vCPUs, summing to 37 s.", "Its runs, timed or not, include those on the perfect crystal, and any on an element, but not those behind its hull of competing phases."]}}